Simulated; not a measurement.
{"formula": "HfTa3Co2", "space_group": "Fmm2", "property": "orbital make-up of the electronic states", "method": {"name": "r²SCAN, with Löwdin's projections of the states", "program": "our DFT code", "known_error": "In our tests on 61 crystals, our DFT code and VASP agreed within 0.05 eV on a centre and 1 point on a share nine times in ten, but another choice of orbitals often changes a share by 10 to 60% of itself, and typically moves a centre by 0.1 eV, or by 0.3 for an early metal's d and 0.7 for a metal's p."}, "notes": ["Our DFT code projects the states on free atoms' orbitals, made orthogonal by Löwdin's method, and our own script averages over energy, so counts and shares are approximate.", "A shell's centre is the mean energy of the middle 80% of its filled states, over all its element's atoms, and its marks are the means around their 10% and 90% points. Its count includes its share of the bonds, so a formally empty shell has one too.", "Energies are from the Fermi level, and states are counted down to −12 eV, or −17 for Hf 5d and Ta 5d. A shell may have gaps between its marks, so its centre is a mean and needn't be a level. Weight in a distant band can pull a mark far out, and the centre too.", "Densities of states are of both spins, and are converged to about 5%, except beside narrow peaks and in dips. Those at the Fermi level are averaged over about 0.1 eV, so beside a steep edge they take in its tail.", "The rest of the states lies in shells that aren't named, such as most elements' outer s, or in no orbital, as between the atoms. Most metals' empty p shells aren't projected on, so their neighbours' counts and shares take in part of that weight.", "These states are calculated without spin–orbit coupling, which would split Hf 5d and Ta 5d.", "The remaining notes are on the crystal's structure and ground state.", "r²SCAN puts the magnetic metals Cr, Fe and Co too low in energy beside many of their compounds, so one that has been made can seem unstable, most of all where that element is among its competing phases."], "values": {"filled_shells": {"Hf 5d": {"electrons_per_atom": 3.2, "centre_eV": -2.22, "lower_mark_eV": -4.5, "upper_mark_eV": -0.4}, "Ta 5d": {"electrons_per_atom": 4.0, "centre_eV": -2.13, "lower_mark_eV": -4.3, "upper_mark_eV": -0.4}, "Co 3d": {"electrons_per_atom": 7.9, "centre_eV": -2.11, "lower_mark_eV": -3.6, "upper_mark_eV": -0.7}}, "states_at_the_fermi_level_per_eV_per_atom": 0.83, "mean_states_per_eV_per_atom_in_ranges_from_the_fermi_level": {"−1.5 to 0 eV": 1.26, "−0.3 to 0 eV": 0.83, "0 to 0.3 eV": 0.83, "0 to 1.5 eV": 0.85}, "shares_at_the_fermi_level_percent": {"Ta 5d": 48, "Co 3d": 25, "Hf 5d": 14, "the rest": 12}, "states_at_the_fermi_level_per_eV_per_atom_of_its_element": {"Hf 5d": 0.73, "Ta 5d": 0.8, "Co 3d": 0.63}}, "structure": {"cell": {"a": 5.065, "b": 8.731, "c": 8.555}, "sites": [["Hf", "4a", 0, 0, 0], ["Ta", "4a", 0, 0, 0.3283], ["Ta", "8c", 0, 0.1615, 0.6605], ["Co", "8b", 0.25, 0.25, 0.4092]], "relaxed_in": "r²SCAN", "starting_structure": "a calculated one from the Open Quantum Materials Database"}, "ground_state": {"method": "r²SCAN", "program": "our DFT code", "energy_above_hull_meV_per_atom": 69, "magnetic_order": "none"}, "notes_on_the_results": {"notes": ["Within 1.5 eV of the Fermi level the density of states, per eV and atom and averaged over about 0.1 eV, is highest (1.53) at the lower end of that range. Within 1.5 eV of the Fermi level it is lowest (0.69) at +1.10 eV."]}, "run_times": {"this_property": ["Our DFT code, r²SCAN single point with density of states (6 atoms, 9×9×9 k-mesh, 17×17×17 k-mesh for the density of states): 39 s on 16 vCPUs (AMD EPYC)."]}}